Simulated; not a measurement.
{"formula": "Cs3Sb2Br9", "space_group": "P-3m1", "property": "electric field gradients and quadrupole couplings", "method": {"name": "r²SCAN+rVV10", "program": "dft", "known_error": "In our tests on 74 crystals, 83 quadrupole couplings of various elements lay typically 10% from the measured ones, and within 25% four times in five, though small ones can be far off."}, "notes": ["The gradients are for atoms at rest. Vzz is the tensor's principal value of largest size. A coupling is the size of eQVzz/h, for the isotope's tabulated quadrupole moment Q (Stone, IAEA, INDC(NDS)-0833, 2021). A site's number counts its element's sites in the structure's order.", "Spin–orbit coupling is left out, which can move the gradients at and beside Sb. In our tests it moved some heavy elements' by next to nothing, and Bi's in Bi₂Se₃ by over half.", "The remaining notes are on the crystal's structure and ground state.", "The gap of a halide in r²SCAN+rVV10 is typically 25 to 35% too narrow, by our tests.", "With spin–orbit coupling a gap in r²SCAN+rVV10 is usually too narrow, so it needn't be nearer the real one than the gap without."], "values": {"sites": {"Cs1": {"Vzz_1e21_V_per_m2": 0.52, "asymmetry": 0.0, "isotope": "133Cs", "quadrupole_coupling_size_MHz": 0.043, "highest_NQR_line_MHz": 0.009}, "Cs2": {"Vzz_1e21_V_per_m2": 0.035, "asymmetry": 0.0, "isotope": "133Cs", "quadrupole_coupling_size_MHz": 0.0029, "highest_NQR_line_MHz": 0.0006}, "Sb": {"Vzz_1e21_V_per_m2": -3.97, "asymmetry": 0.0, "isotope": "121Sb", "quadrupole_coupling_size_MHz": 52.1, "highest_NQR_line_MHz": 15.6}, "Br1": {"Vzz_1e21_V_per_m2": 26.9, "asymmetry": 0.03, "Vzz_axis": "towards a neighbouring Sb", "isotope": "79Br", "quadrupole_coupling_size_MHz": 200, "highest_NQR_line_MHz": 100}, "Br2": {"Vzz_1e21_V_per_m2": 30.8, "asymmetry": 0.01, "Vzz_axis": "towards a neighbouring Sb", "isotope": "79Br", "quadrupole_coupling_size_MHz": 230, "highest_NQR_line_MHz": 115}}}, "structure": {"cell": {"a": 7.829, "c": 9.668}, "sites": [["Cs", "1a", 0, 0, 0], ["Cs", "2d", "1/3", "2/3", 0.3305], ["Sb", "2d", "1/3", "2/3", 0.8087], ["Br", "3e", 0.5, 0, 0], ["Br", "6i", 0.1676, 0.8324, 0.6602]], "relaxed_in": "r²SCAN+rVV10", "starting_structure": "a measured one from the Crystallography Open Database"}, "ground_state": {"method": "r²SCAN+rVV10", "program": "dft", "energy_above_hull_meV_per_atom": 0, "magnetic_order": "none"}, "notes_on_the_results": {"notes": ["By Löwdin's projections, Br1's p orbital along the axis of Vzz holds 1.63 electrons, and the two across it 1.88 each on average; Br2's p orbital along the axis of Vzz holds 1.58 electrons, and the two across it 1.88 each on average. These counts move charge from anions to cations, so they compare only between sites with like neighbours, and to about 0.03 electron. In our tests such counts followed large changes of a gradient, but not always those of about 10%."]}, "run_times": {"this_property": ["r²SCAN+rVV10 single point with electric field gradients (14 atoms, 100 k-points): 16 s on 4 vCPUs (AMD EPYC).", "r²SCAN+rVV10 single point (14 atoms, 100 k-points): 29 s on 4 vCPUs (AMD EPYC).", "Together these used 3.0 vCPU-minutes."]}}